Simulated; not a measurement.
{"material": "amorphous Fe₇₀Hf₂₀W₁₀", "nominal_atomic_percent": {"Fe": 70.0, "Hf": 20.0, "W": 10.0}, "how_its_cells_were_made": "The learned potential PET-OMat-S 1.0 cooled 4 melts of about 100 atoms (starting temperature 1800 to 2300 K) at 14 to 18 K/ps, with its pressure corrected to DFT's, to 45% of their starting temperature, and then to 300 K in a few ps. VASP, in r²SCAN at one k-point, with collinear spin from a ferromagnetic start, then relaxed each glass's atoms and volume at 0 K. So fast a quench leaves more disorder than a real glass has, and the composition may really crystallise or unmix.", "cell": "Number 3 of 4. One cell's values scatter about the glass's.", "atoms_in_the_cell": {"Fe": 70, "Hf": 20, "W": 10}, "structure": {"method": "A learned potential's quench, relaxed in r²SCAN by VASP.", "cubic_cell_side_angstrom": 11.21, "positions_angstrom": {"Fe": [[7.93, 6.76, 9.65], [2.76, 1.21, 10.48], [3.6, 3.53, 5.74], [8.14, 6.74, 2.7], [1.05, 8.82, 10.03], [2.6, 5.19, 7.08], [10.73, 3.38, 0.24], [5.88, 0.85, 0.31], [2.11, 2.72, 3.78], [2.19, 5.43, 4.52], [4.54, 5.89, 5.85], [9.14, 5.22, 7.9], [1.63, 4.28, 2.06], [7.42, 10.34, 10.22], [2.05, 1.25, 5.86], [3.08, 5.11, 9.47], [7.48, 8.17, 0.53], [9.34, 2.78, 9.04], [5.82, 3.93, 0.97], [9.53, 1.96, 2.1], [4.93, 4.39, 7.81], [4.15, 7.3, 3.99], [11.12, 3.98, 3.84], [10.86, 9.81, 4.15], [9.21, 2.57, 4.32], [9.26, 8.84, 2.45], [8.83, 0.03, 3.92], [4.89, 10.99, 2.34], [0.73, 10.93, 11.17], [8.26, 8.83, 8.47], [10.1, 7.68, 4.59], [0.81, 1.79, 1.41], [4.04, 9.66, 4.37], [7.3, 1.36, 9.46], [4.35, 6.8, 8.15], [5.45, 9.49, 0.5], [9.47, 4.98, 10.37], [2.63, 6.55, 2.13], [2.82, 7.68, 6.17], [6.77, 5.97, 7.39], [6.03, 4.1, 5.41], [6.37, 6.45, 4.36], [8.81, 7.33, 6.8], [0.43, 1.79, 9.93], [7.23, 4.26, 9.41], [8.71, 9.99, 6.23], [6.89, 10.67, 7.76], [7.95, 8.3, 4.77], [7.62, 3.52, 7.19], [10.52, 10.88, 1.98], [9.68, 0.87, 11.14], [5.52, 5.82, 10.1], [3.63, 8.79, 2.14], [7.12, 2.08, 5.13], [9.49, 4.54, 2.0], [3.09, 10.41, 0.46], [9.6, 6.83, 0.79], [0.07, 1.41, 3.8], [3.61, 4.98, 0.59], [0.13, 1.91, 7.62], [5.93, 8.33, 9.39], [3.37, 8.96, 8.12], [1.83, 10.15, 5.54], [10.36, 7.01, 9.02], [1.13, 3.48, 5.96], [8.49, 1.21, 6.78], [7.14, 4.5, 2.84], [9.97, 3.38, 6.46], [2.01, 3.43, 10.86], [7.59, 5.47, 0.54]], "Hf": [[2.02, 10.98, 2.96], [9.72, 11.16, 8.68], [4.92, 2.98, 10.08], [2.74, 2.56, 8.13], [3.44, 7.77, 10.75], [5.5, 6.74, 1.61], [4.34, 1.39, 4.41], [0.38, 4.37, 8.73], [5.78, 8.39, 6.41], [5.64, 1.81, 7.21], [6.7, 1.86, 2.65], [4.76, 10.9, 9.43], [9.81, 9.16, 10.9], [0.87, 6.05, 0.02], [1.64, 10.95, 8.43], [0.16, 6.0, 6.13], [3.64, 2.13, 1.52], [8.64, 5.23, 4.98], [4.36, 4.51, 3.33], [11.14, 8.82, 7.03]], "W": [[6.36, 9.07, 3.09], [1.7, 7.03, 8.5], [6.49, 10.87, 5.08], [0.89, 8.64, 1.5], [10.85, 0.33, 5.96], [11.15, 6.37, 2.89], [1.64, 8.16, 3.96], [8.02, 2.85, 0.24], [4.07, 10.76, 6.58], [7.87, 10.78, 1.44]]}}, "density": {"method": "The volume that VASP's r²SCAN gave after the learned potential's quench.", "known_error": "Against 31 measured amorphous metals it was 3% high on average, and its root-mean-square error in a change was 9%.", "g_per_cm3": 11.0}}